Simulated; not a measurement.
{"formula": "Co4Rh3Ir2", "space_group": "C2/m", "property": "magnetic ground state among collinear orders", "method": {"name": "r²SCAN", "program": "dft", "known_error": "On metals of V to Ni other than oxides and halides in our tests, it told rightly whether a magnet has a net moment or is an antiferromagnet in 82 of 96, made strong magnets' net moments 14% too large on average, and gave moments to 13 of 22 that have no magnetic order. Its competing phases and elements may have used any of our builds. Put on one zero, their energies agreed within 0.13 meV per atom in nine of ten, but about one magnetic run in fifty ended in another state."}, "notes": ["The moments are spins alone, and a site's is that within a sphere whose radius is about 0.4 of its atom's shortest bond.", "A label such as Co1 counts that element's sites, in the structure's order.", "The values with spin–orbit coupling rest on a further run, with no atom moved and the spins started along c. All the others leave it out.", "r²SCAN puts the magnetic metals Cr, Fe and Co too low in energy beside many of their compounds, so one that has been made can seem unstable, most of all where that element is among its competing phases.", "Plain r²SCAN's moments in the antiferromagnetic metals that we tested were about right where the measured ones are large, but 1 to 2 μB too high where those are about 2 μB or less. Plain r²SCAN also gives moments, small or large, to many metals that have no magnetic order.", "The magnetic orders were compared without spin–orbit coupling, which is strong on Rh, and can change which is lowest."], "caution": "Some of these results are doubtful; see the notes after them.", "values": {"magnetic_order": "antiferromagnetic", "kind_of_order_is_decided_in_this_method": true, "net_moment_μB_per_formula_unit": 0.0, "site_moments_μB": {"Co1": [2.12, -2.12], "Co2": [2.14, -2.14], "Rh2": [0.82, -0.82], "Ir": [0.07, -0.07]}, "with_spin_orbit": {"sizes_of_spin_moments_μB": {"Co": 2.13, "Rh": {"from": 0.0, "to": 0.81}}}, "without_it_on_the_same_k_points": {"sizes_of_spin_moments_μB": {"Co": 2.13, "Rh": {"from": 0.0, "to": 0.82}}}, "list_of_orders": [{"order": "the ground state's order (spins opposed in none of the Co1–Co1 pairs at 2.51 Å, none of the Co1–Co2 pairs at 2.61 Å, none of the Co2–Co2 pairs at 2.61 Å and all at 4.52 Å)", "energy_meV_per_magnetic_atom": -18.6}, {"order": "parallel spins", "energy_meV_per_magnetic_atom": 0}, {"order": "spins opposed in none of the Co1–Co1 pairs at 2.51 Å, none of the Co1–Co2 pairs at 2.61 Å, all of the Co2–Co2 pairs at 2.61 Å and none at 4.52 Å (0.5 μB on Rh)", "energy_meV_per_magnetic_atom": 58}, {"order": "spins opposed in all of the Co1–Co1 pairs at 2.51 Å, none of the Co1–Co2 pairs at 2.61 Å, none of the Co2–Co2 pairs at 2.61 Å and none at 4.52 Å (0.5 μB on Rh)", "energy_meV_per_magnetic_atom": 126}]}, "structure": {"cell": {"a": 13.717, "b": 2.663, "c": 7.003, "beta": 115.71}, "sites": [["Co", "4i", 0.1864, 0, 0.3417], ["Co", "4i", 0.4801, 0, 0.6657], ["Rh", "2a", 0, 0, 0], ["Rh", "4i", 0.142, 0, 0.653], ["Ir", "4i", 0.3319, 0, 0.992]], "relaxed_in": "r²SCAN", "starting_structure": "a calculated one from the Alexandria database"}, "ground_state": {"method": "r²SCAN", "program": "dft", "energy_above_hull_meV_per_atom": 43}, "notes_on_the_results": {"notes": ["By their coarse meshes of k-points, the list's energies can be several meV off.", "Spins are parallel out to 3.72 Å, and opposed in all of the Co2–Co2 pairs at 4.47 Å and in 1/3 of the Co1–Co2 pairs at 4.53 Å. The spins form (001) layers 2.0 to 4.3 Å apart, two up and two down.", "This is the lowest state found from 37 collinear starts. The list's distances and energies, per Co, are from rougher runs with fewer k-points, on the structure relaxed from parallel spins. With the two compared states relaxed and with the full k-points, this state lies 23 meV per Co below parallel spins. The list leaves out further states, from +92 up."]}}